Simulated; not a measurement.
{"formula": "Ca3MgTe4", "space_group": "P4/mmm", "property": "lattice thermal conductivity", "of": {"temperature_K": 600}, "method": {"name": "the phonons' Boltzmann equation with three-phonon, four-phonon and isotope scattering, and wave-like tunnelling between branches, on forces from r²SCAN+rVV10", "program": "The DFT code, phono3py 4.13 and FourPhonon 1.3, with our own scripts for the force constants", "known_error": "In our tests near 300 K, some in PBEsol, crystals that were too anharmonic for this method or had imaginary modes came out at 0.3 to 4 times the measured value."}, "notes": ["Ca and Mg are ordered here on sites with like surroundings, over which a real sample may mix them at random. The conductivity is the ordered model's. Scattering by disorder is left out, so the disordered alloy's may be several times lower, above all where it mixes unlike masses.", "An element's sites are numbered in the order in which the structure lists them.", "Wavevectors q are in the reciprocal axes of the conventional cell.", "The values leave out spin–orbit coupling.", "The remaining notes are on the crystal's structure and ground state.", "The gap in r²SCAN+rVV10 is typically 20 to 30% too narrow, by our tests.", "With spin–orbit coupling a gap in r²SCAN+rVV10 is usually too narrow, so it needn't be nearer the real one than the gap without."], "caution": "Some of these results are doubtful; see the notes after them.", "structure": {"cell": {"a": 4.432, "c": 12.46}, "sites": [["Ca", "1a", 0, 0, 0], ["Ca", "2h", 0.5, 0.5, 0.2533], ["Mg", "1b", 0, 0, 0.5], ["Te", "1c", 0.5, 0.5, 0], ["Te", "1d", 0.5, 0.5, 0.5], ["Te", "2g", 0, 0, 0.259]], "relaxed_in": "r²SCAN+rVV10", "starting_structure": "a calculated one from the Alexandria database"}, "values": {"conductivity_W_per_m_K": null}, "ground_state": {"method": "r²SCAN+rVV10", "program": "dft", "energy_above_hull_meV_per_atom": 36, "magnetic_order": "none"}, "notes_on_the_results": {"notes": ["The conductivity isn't settled, since at 600 K the calculated widths of its phonons are on average 42.8% of their frequencies, counting none as over 100%, and we trust this perturbation theory only up to 8%. Without four-phonon scattering, whose calculated rates are unsure once they are so high, the mean width would be 21.1%. The fitted force constants give no imaginary phonon.", "The solution itself came to 0.47 W/(m K), as a mean over directions. That and the figures below may be far off, and count as no values. In our tests, crystals that were too anharmonic mostly came out at 0.4 to 0.9 times their measured conductivities, but CuI at 4 times. The force constants were fitted to the forces in 90 randomly displaced supercells, with Born charges found by perturbation theory with r²SCAN.", "By direction, the solution came to 0.51 W/(m K) in the plane of a and b, and 0.39 along c.", "The heat capacity is 1.34 MJ/(m³ K). In displacements as large as classical thermal motion's, the cubic forces are 30% of the harmonic ones. The strongest bonds set that figure, which says little of a loosely held atom. Over all the modes, most of which carry little heat, the phonons' widths are on average 42.8% of their frequencies, and would be 21.1% without four-phonon scattering. Four-phonon collisions make 53% of the scattering of those that carry the heat.", "Half of the heat is carried by phonons below 76 cm⁻¹, and nine tenths below 185, in a spectrum that reaches 241. Half is carried by free paths of over 1.4 nm, in modes that hold 3.3% of the heat capacity. Half is carried by phonons that are faster than 2.0 km/s, and half by those that live longer than 0.84 ps. These medians follow whichever modes still carry the heat, so more scattering can raise them.", "By frequency, in steps of 25 cm⁻¹ from zero, the shares of the heat are 26, 8, 15, 19, 11, 0, 7, 7 and 5%, with 1% above 225. By branch, counted from the lowest at each wavevector, the first 6 carry 17, 13, 6, 2, 2 and 4%, and the other 18 together 56%.", "These are the 8 modes with the largest shares of the heat on this mesh of 1,445 wavevectors, each with its number of equivalent wavevectors, its frequency, speed and lifetime, and their joint share: branch 1 at q = (1/17, 0, 0), ×4, 10 cm⁻¹, 2.2 km/s, 53 ps, 6.8%; branch 1 at q = (0, 0, 1/5), ×2, 12 cm⁻¹, 2.1 km/s, 50 ps, 3.9%; branch 2 at q = (0, 0, 1/5), ×2, 12 cm⁻¹, 2.1 km/s, 50 ps, 3.9%; branch 2 at q = (1/17, 1/17, 0), ×4, 14 cm⁻¹, 2.1 km/s, 36 ps, 3.8%; branch 1 at q = (2/17, 0, 0), ×4, 19 cm⁻¹, 2.1 km/s, 26 ps, 2.4%; branch 3 at q = (1/17, 0, 1/5), ×8, 29 cm⁻¹, 4.2 km/s, 1.7 ps, 1.5%; branch 3 at q = (1/17, 0, 0), ×4, 18 cm⁻¹, 4.1 km/s, 2.8 ps, 1.2%; branch 2 at q = (1/17, 0, 1/5), ×8, 19 cm⁻¹, 2.7 km/s, 2.9 ps, 1.1%. The modes nearest Γ also stand for the longer waves that the mesh misses, so their shares, and those of the lowest frequencies, depend on the mesh. The four-phonon rates are sampled at random, so the lifetime and share of a mode that is scattered mostly that way can be far off.", "It would be 157% higher without four-phonon scattering, 1% higher with one isotope of each element, and the same by relaxation times. The rise without four-phonon scattering is more than those collisions' share suggests, partly since it rests on modes with little other scattering, which are sampled coarsely. Tunnelling between modes gives 37% of it, or 0.17 W/(m K), which is left out of the shares of the heat above. Our own correction for the longest sound waves, which phono3py's mesh samples poorly, gives 6% of the conductivity. In grains of 100 nm, whose walls scatter every phonon, it is 0.43 W/(m K), or 91% as much. That includes 0.17 W/(m K) of tunnelling, which was calculated again with the walls' scattering added to the modes' widths. Of the heat in those grains, tunnelling aside, half is carried below 84 cm⁻¹ and nine tenths below 191, and the lowest three branches carry 27%. With tunnelling, the conductivity within such a grain is 0.47 W/(m K) along a, 0.47 along b and 0.34 along c. Tunnelling isn't calculated again for the mean values without four-phonon scattering and with one isotope of each element, but is held at 0.17 W/(m K).", "By the fitted force constants, the lowest optical mode at Γ is 34 cm⁻¹, moving the atoms mostly perpendicular to c, with 95% of its kinetic energy on Mg; and the lowest mode of the waves that double the cell, at Z, is 27 cm⁻¹, moving the atoms mostly perpendicular to c, with 85% of its kinetic energy on Te (48% on Te3 and 37% on Te2) and 14% on Ca (14% on Ca2). Under 40 cm⁻¹ the fit can be off by tens of cm⁻¹, and can hide a weak instability. A mode can be low because its atoms are heavy, so these shares needn't show which atom is held most loosely.", "At 600 K its phonons are strongly damped. Heat then also shifts their frequencies, which is left out, and can change the value by a third or more.", "A separate calculation of its harmonic spectrum, by frozen waves, found no imaginary mode at its own wavevectors."]}, "run_times": {"this_property": ["Drawing of randomly displaced supercells: 1 s on 4 vCPUs (Intel Xeon).", "r²SCAN+rVV10 single point, 94 runs: from 6 s (24 atoms, 12 k-points) to 29 s (40 atoms, 18 k-points) on 16 vCPUs, summing to 20 min.", "r²SCAN DFPT permittivity and Born charges with their ground state (8 atoms, 72 k-points, 200-point k-mesh for the density and further k-points of its own for the field's response): 27 s on 16 vCPUs (AMD EPYC).", "phono3py and FourPhonon, phonon Boltzmann transport with three-phonon scattering and randomly sampled four-phonon processes, after a fit of force constants to given forces (8 atoms, 1,445 three-phonon q-points): 3.2 min on 16 vCPUs (AMD EPYC).", "Together these used 6.4 vCPU-hours."]}}